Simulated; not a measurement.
{"film": "hydrogenated amorphous silicon carbide (SiC:H) with 42% H", "guest": "In", "method": "Plane-wave PAW DFT in our DFT code, at Γ, in fixed periodic cells with one added atom of the guest. Many starts were proposed by a learned potential, and r²SCAN found every structure here, with a cutoff of 330 eV, coarse grids and a held total spin. Energies are single points at those structures, with a free spin and the program's search for lower electronic states, in r²SCAN, r²SCAN+rVV10 and PBEsol at 570 eV, and in HSE06 and DD-PBE0 at 510 eV. (The cutoffs are smooth, and the program's warnings quote their upper ends, 10% higher.) Another method may prefer another site, spin or path than r²SCAN's. DD-PBE0 is PBE0 with 1/ε∞ of exact exchange, here 0.24. A full shell with a wide gap was tested for a magnetic state only in r²SCAN. There is no spin–orbit coupling, and no thermal or zero-point term. A cell's highest filled and lowest empty Kohn–Sham levels are given where they lie at the guest, shifted for its images, which can put them outside the gap.", "cells": "The film is modelled by 5 periodic cells, with no surface, which were chosen from 12 for a low energy and a wide gap. Each was built from chosen groups, with no dangling bond, by Wooten, Winer and Weaire's bond switching on our own rough springs, at a chosen 1.95 g/cm³, so its chemistry is assumed, and a deposited film has more defects. The learned potential PET-MAD-S 1.6 then relaxed each, with or without a brief anneal, and kept whichever of 70 or more local disturbances lowered it, and r²SCAN+rVV10 relaxed it to zero stress. This record uses 3 of them.", "check_against_measurements": "We found no measured energy of solution or charge level to check these against. Ten ions' bonds in silica, two silicate glasses and As₂Se₃ were a mean of 3.7% from those in X-ray absorption, and mostly too long, which missed our mark of 3%. The measured ions have compensating charges nearby, which these lack, and six are in a glass of another composition.", "known_errors": "Cells scatter by a median 0.14 eV, and in 10 trials another seed's first search moved the stablest energy by a mean of 0.15 eV (each about 6% of a typical one), and at worst by 0.65 eV. In cells four times as large, 9 energies at charge +1 moved by a mean of 0.02 eV (about 1%), 16 at +2 by 0.10 eV (2%), and 10 at higher charges by 0.25 eV (5%), and at worst by 0.53 eV. About a tenth of charged sites have a potential that is centred away from the guest, and can be further off. VASP's r²SCAN, at the same structures, differed from 21 energies of solution by a mean of 0.04 eV (1.5%). A search twice as hard found a site over 0.1 eV lower for 16 of 81 charges, and ended that much higher for 3. Real films have rarer and deeper sites, and other defects, than a few small cells do, and their density may differ.", "film_alone": {"atoms_in_a_cell": {"Si": 40, "C": 44, "H": 60}, "density_g_per_cm3": 1.98, "r²SCAN_permittivity_at_Γ_as_a_median_of_three_cells": {"static": 5.76, "optical": 4.25}, "gap_at_Γ_eV": {"r²SCAN": 3.09, "r²SCAN+rVV10": 3.06, "PBEsol": 2.67, "HSE06": 3.7, "DD-PBE0": 4.37}}, "definitions": "An energy of solution is that of moving one atom from its own crystal (tetragonal In, relaxed in each semilocal method on a dense mesh), or from the vacuum, to the lowest site found in a cell. Any electrons go to or from the middle of that method's gap. A real contact sets another Fermi level, and each eV higher adds the charge × 1 eV, so a negative energy needn't mean that the metal dissolves. A charge is the whole cell's, and needn't be the guest's oxidation state. Its images are corrected by Kumagai and Oba's scheme. Charges from 0 to +3 were tried. A learned potential relaxed over 100 starts in a cell, in its voids and its bonds, and at each charge r²SCAN relaxed the lowest few and some others. The guest replaces no atom, so a slow reaction with the film could end lower. A charge has values only if r²SCAN leaves no loose electron, hole or spin in the film in at least half of the cells, though the film's own bonds may take up or give a pair of electrons. A level under 0 or over the gap lies in a band. Two of the film's atoms count as bonded up to 0.33 Å over their covalent radii's sum, unless both are Si, Ge, B or P and they share two or more N, O or C neighbours. A bond is listed as broken or made only if their distance also changes by over 0.5 Å, and a metal's contacts with metals, Si or Ge aren't listed.", "stablest_charge_at_mid-gap": {"r²SCAN": "0", "r²SCAN+rVV10": "0", "PBEsol": "+1", "HSE06": "+1", "DD-PBE0": "+1"}, "its_mean_energy_of_solution_eV": {"from_its_crystal": {"r²SCAN": 2.03, "r²SCAN+rVV10": 1.87, "PBEsol": 1.92}, "from_the_free_atom": {"r²SCAN": -0.37, "r²SCAN+rVV10": -0.77}}, "references'_moments_μB": {"the_free_atom": 1.0}, "mean_charge_levels_over_the_valence_edge_eV": {"r²SCAN": {"+1/0": 1.53}, "r²SCAN+rVV10": {"+1/0": 1.51}, "PBEsol": {"+1/0": 1.45}, "HSE06": {"+1/0": 1.99}, "DD-PBE0": {"+1/0": 2.33}}, "methods_agree_on": {"the_stablest_charge": false, "the_sign_from_its_crystal": true, "the_sign_from_the_free_atom": true}, "by_charge": {"0": {"mean_from_its_crystal_eV": {"r²SCAN": 2.03, "r²SCAN+rVV10": 1.87, "PBEsol": 2.03}, "mean_from_the_free_atom_eV": {"r²SCAN": -0.37, "r²SCAN+rVV10": -0.77, "PBEsol": -0.69, "HSE06": -0.05, "DD-PBE0": -0.05}, "r²SCAN_lowest_sites": {"cell 1": {"from_its_crystal_eV": 2.35, "film's_bonds_changed": "none", "neighbours_Å": "H 2.14, H 2.24", "cell's_moment_μB": 1.0, "guest's_Hirshfeld_moment_μB": 0.46, "atoms_within_3.6_Å_of_the_guest_xyz": "H 1.31 1.43 -0.91; H 1.00 -0.69 -1.88; H 0.91 -0.91 2.22; H -2.41 0.02 1.02; H -1.61 -1.97 -1.01; H 3.03 -0.02 -0.32; H -2.20 1.32 -1.77; H -0.85 2.83 -1.11; H 2.81 0.97 1.11; Si -3.24 -0.20 -0.20; H -0.80 1.21 2.98; H 0.37 -3.11 1.26; Si 1.28 2.35 -2.11; C -2.69 -1.79 -1.08; Si 2.26 -0.18 -2.56; H 1.12 2.07 2.47; H -1.49 -0.38 3.19"}, "cell 2": {"from_its_crystal_eV": 1.74, "film's_bonds_changed": {"broken": {"Si–C": 1}}, "neighbours_Å": "C 2.20, H 2.30, Si 2.61, Si 3.01", "cell's_moment_μB": 1.0, "guest's_Hirshfeld_moment_μB": 0.27, "atoms_within_3.6_Å_of_the_guest_xyz": "C -0.26 -0.27 -2.17; H 1.36 -1.79 -0.51; H -1.84 1.21 -0.92; H -2.29 -1.00 0.07; Si 2.48 0.56 0.62; H 1.33 -0.92 2.14; H -0.63 -2.47 0.91; H -1.32 -0.44 -2.36; H -0.13 2.67 -0.76; H 0.32 -1.11 -2.56; H 0.14 2.52 1.28; Si -1.98 0.14 2.26; Si 0.28 1.35 -2.89; C 0.38 2.83 -1.71; C 2.06 -2.61 -0.63; C -0.43 0.77 3.31; Si 0.72 2.14 2.61; Si -1.45 -2.28 2.16; Si -2.69 2.26 -0.30; C 3.00 1.72 -0.83; C -3.33 -1.31 -0.04"}, "cell 3": {"from_its_crystal_eV": 1.99, "film's_bonds_changed": "none", "neighbours_Å": "none (the nearest is H at 2.49)", "cell's_moment_μB": 1.0, "guest's_Hirshfeld_moment_μB": 0.55, "atoms_within_3.6_Å_of_the_guest_xyz": "H 0.68 -1.51 1.86; H -1.18 -2.21 -0.25; H 0.79 2.29 -1.23; H 2.41 0.29 1.52; H 1.03 -2.32 -1.40; H 0.28 2.93 0.28; H -1.43 0.96 2.51; H -1.88 -1.67 -1.90; H -1.58 2.25 -1.77; H 2.85 1.16 -1.32; C 0.58 3.25 -0.73; H -1.90 -2.11 1.86; H 2.55 -2.47 0.09; H -1.94 -0.29 -2.99; H 1.72 2.69 1.65"}}}, "+1": {"mean_from_its_crystal_eV": {"r²SCAN": 2.04, "r²SCAN+rVV10": 1.89, "PBEsol": 1.92}, "mean_from_the_free_atom_eV": {"r²SCAN+rVV10": -0.75}, "r²SCAN_lowest_sites": {"cell 1": {"from_its_crystal_eV": 1.91, "charge_correction_in_that_eV": 0.29, "film's_bonds_changed": "none", "neighbours_Å": "H 2.14, H 2.31", "cell's_moment_μB": 0, "atoms_within_3.6_Å_of_the_guest_xyz": "H 1.28 0.30 -1.70; H 1.12 0.96 1.78; H -2.34 -1.01 0.21; H 1.31 2.19 -0.29; H 0.83 -2.00 1.48; H -0.91 0.28 2.52; H -0.90 1.75 -1.85; H 2.84 -0.07 0.38; H -1.30 2.63 0.24; H -2.59 1.41 0.22; H -1.52 -1.38 2.45; H 0.95 -1.76 -2.57; C -1.02 -0.65 3.09; Si 1.29 1.26 -2.86; H -2.17 0.14 -2.59; H 3.03 -1.13 -1.02; C -2.38 2.46 0.09; C -0.41 2.00 -2.80; Si 2.45 0.81 2.49"}, "cell 2": {"charge_correction_in_that_eV": 0.28, "film's_bonds_changed": "none", "neighbours_Å": "none (the nearest is H at 2.36)", "cell's_moment_μB": 0}, "cell 3": {"from_its_crystal_eV": 1.93, "charge_correction_in_that_eV": 0.3, "film's_bonds_changed": "none", "neighbours_Å": "none (the nearest is H at 2.36)", "cell's_moment_μB": 0}}}}, "charges_with_no_value": {"+2": "In r²SCAN a hole lies in the film, or in a new bond between its anions, in most or all of the cells.", "+3": "In r²SCAN a hole lies in the film, or in a new bond between its anions, in most or all of the cells."}, "doubts": ["Some of these results are doubtful; see the notes after them."], "notes_on_the_results": {"doubts": ["No lower charge than the stablest was tried."]}, "run_times": ["the guest's starting places, by geometry alone, 3 runs: 15 to 16 s each on 4 vCPUs (AMD EPYC).", "relaxations with a learned potential, and not DFT, 24 runs (145 atoms): 5 to 27 s each on one shared H100.", "relaxations at each charge, in r²SCAN at the searches' cutoff, in our DFT code, 3 runs (145 atoms): 530 to 921 s each on 8 vCPUs (AMD EPYC).", "single points in r²SCAN, then r²SCAN+rVV10, then PBEsol, with the search for lower states, in our DFT code, 9 runs (144 to 145 atoms): 31 to 334 s each on 8 vCPUs (AMD EPYC, Intel Xeon).", "single points in HSE06, then DD-PBE0, with the search for lower states, in our DFT code, 3 runs (144 atoms): 13 to 19 s each on one H200.", "single points in HSE06, then DD-PBE0, with the search for lower states, in our DFT code, 4 runs (145 atoms): 103 to 600 s each on 16 vCPUs (AMD EPYC, Intel Xeon).", "relaxations of the film with the guest taken out, in r²SCAN at the searches' cutoff, in our DFT code, 3 runs (144 atoms): 80 to 304 s each on 4 vCPUs (AMD EPYC, Intel Xeon).", "single points in HSE06, then DD-PBE0, with the search for lower states, in our DFT code, 2 runs (145 atoms): 17 to 33 s each on one H100.", "the free atom in r²SCAN, in our DFT code (1 atoms): 252 s on 8 vCPUs (AMD EPYC).", "the free atom in r²SCAN+rVV10, in our DFT code (1 atoms): 210 s on 8 vCPUs (AMD EPYC).", "the free atom in PBEsol, in our DFT code (1 atoms): 164 s on 8 vCPUs (AMD EPYC).", "the free atom in HSE06, in our DFT code (1 atoms): 143 s on 8 vCPUs (AMD EPYC).", "the free atom in DD-PBE0, in our DFT code (1 atoms): 154 s on 8 vCPUs (AMD EPYC).", "the guest's own crystal, relaxed in r²SCAN, in our DFT code (1 atoms): 46 s on 8 vCPUs (AMD EPYC).", "the guest's own crystal, relaxed in r²SCAN+rVV10, in our DFT code (1 atoms): 32 s on 8 vCPUs (AMD EPYC).", "the guest's own crystal, relaxed in PBEsol, in our DFT code (1 atoms): 26 s on 8 vCPUs (AMD EPYC)."]}